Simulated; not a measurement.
{"formula": "RbSmO2", "space_group": "R-3m", "property": "point defect", "of": {"defect": "F on O's site"}, "method": {"name": "r²SCAN supercell at one k-point, searched from several starting structures in PBEsol, corrected for its size, and set against HSE06's band edges", "program": "VASP 6.6.1, with our DFT code for the band edges and the permittivity, and pydefect 0.10.1 for the correction"}, "notes": ["Charges from +1 to −1 were calculated, in a supercell of 48 atoms whose images lie 9.9 Å apart. There, at one mean-value k-point, away from Γ, VASP relaxed nine defect structures with PBEsol, and then, with r²SCAN, the best at each charge that the defect held. A relaxation stops, often at its first step in the second functional, once it is predicted to gain under 4 meV more in the first or 8 meV in the second, and that gain is counted. One that runs out of steps may have up to 50 meV left. The size correction (after Kumagai and Oba) uses a static permittivity of 10.3 to 19.0 by axis.", "Aligned by the mean electrostatic potential, HSE06's valence-band top lies 0.72 eV below r²SCAN's, and its conduction-band bottom 0.28 eV above r²SCAN's, whose gap is 3.93 eV with the supercell's settings. The 4f electrons of Sm are held in the core, so any band edge, level or trapping that they would bring is left out. Unless it is said below, a deep level stays put while those edges move, so its depth changes by that edge's shift.", "The competing phases have Sm only as trivalent, so a real phase with another valence could raise the defect's least cost.", "The remaining notes are on the crystal's structure and ground state.", "Sm is calculated as trivalent, with its 4f electrons held in the core, so their moment and levels are left out. Its PAW file is pslibrary's, regenerated with an added f projector that was set by agreement with VASP.", "Sm's empty 4f level may really lie below the conduction band, and narrow the gap.", "The gap in r²SCAN is usually too narrow, unless a real 4f level lies inside it."], "caution": "Some of these results are doubtful; see the notes after them.", "values": {"host_band_gap_eV": 4.93, "stable_charges": [1, 0], "further_charges_may_be_stable": true, "transition_levels": [{"charges": "+1/0", "above_valence_band_eV": null, "below_conduction_band_eV": null}], "formation_energy_with_fermi_level_at_valence_band_top_eV": {"+1": -2.64, "0": null}, "formation_energy_with_fermi_level_in_mid_gap_eV": -0.18, "growth_for_these_energies": {"favours_the_defect": "most", "chemical_potentials_from_elements_at_0_K_eV": {"F": -5.74, "O": -4.25}, "in_equilibrium_with": ["elemental Rb", "solid Sm₂O₃ from the Materials Project", "solid RbF from the Materials Project"]}, "unpaired_electrons": {"+1": 0, "0": 1}}, "structure": {"cell": {"a": 3.582, "c": 19.619}, "sites": [["Rb", "3a", 0, 0, 0], ["Sm", "3b", 0, 0, 0.5], ["O", "6c", 0, 0, 0.2267]], "relaxed_in": "r²SCAN", "starting_structure": "a measured one from the Crystallography Open Database"}, "ground_state": {"method": "r²SCAN", "program": "our DFT code", "energy_above_hull_meV_per_atom": 0, "magnetic_order_without_4f_moments": "none"}, "notes_on_the_results": {"notes": ["It isn't known whether the defect can turn negative.", "At a charge of +1, it has 3 Sm at 2.55 Å and 3 Rb at 2.93 Å, where O had 3 Sm at 2.38 Å and 3 Rb at 2.94 Å. At a charge of 0 the defect has the localised electron. 35% of its orbital is on one Sm, with 7% on one Rb nearby. The Sm's 5 bonds to O, of 2.25 to 2.36 Å, lengthen by between 0.01 and 0.10 Å, and its bond to F, of 2.55 Å, lengthens by 0.14 Å.", "At a charge of −1 the extra electrons spread widely from each of the search's usual starting structures that settled in PBEsol, whose conduction band lies too low. So three distorted starting structures were relaxed again at a k-point where that band lies 0.27 eV higher. None gave a settled structure with those electrons localised in the gap. A DX centre isn't ruled out.", "These further numbers aren't settled. The distortion that traps the electron costs 0.92 eV, so that its light would peak at 3.95 eV.", "At a charge of 0 the electron is loosely trapped. In our tests such ones came out up to 1.1 eV deeper than in HSE06, so that charge's energy and levels aren't settled.", "These numbers aren't settled, and are only for information. With the Fermi level at the valence-band top, the formation energy came out at 2.23 eV at a charge of 0. A localised carrier's energy is from an orbital of the distorted cell without it, and moves with its band edge from r²SCAN to HSE06. Counted from the valence-band top, the runs put the level (+1/0) at 4.87 eV.", "F₂ and O₂ are taken as no richer than at 1000 K and 1 bar, and all else is at 0 K. With the Fermi level less than 2.64 eV above the valence-band top its energy is below zero, so it would form until it had pushed the Fermi level back.", "Only the nearest neighbours are listed, so longer bonds may be left out. HSE06 often makes so wide a gap too narrow, by a few tenths of an eV or, in the widest, by over 2 eV, so levels may lie further from one edge or both than is given, and one just inside the true gap may be missed. The edges' error also passes into the formation energies of charged states, and of those with a shallow or localised carrier.", "Another form of this crystal is 1 meV per atom lower, so this one may be unstable to a distortion that this supercell can't hold."], "on_the_method": {"known_error": "Twenty donors' levels were 0.15 eV from measured ones on average, but the seven deeper than 0.1 eV were 0.4 off and the worst 1.4; formation energies were 0.5 eV off for Schottky and Frenkel pairs, nearly all in halides, and a like calculation of neutral oxygen vacancies was 0.8 eV off."}}, "run_times": {"this_property": ["Our DFT code, r²SCAN single point (4 atoms, 196 k-points): 5 s on 4 vCPUs (Intel Xeon).", "Our DFT code, HSE06 single point with band energies (4 atoms, 81 k-points, bands at 3 k-points): 22 s on 16 vCPUs (Intel Xeon).", "Our DFT code, r²SCAN single point with band energies (4 atoms, 256 k-points, bands at 4 k-points): 4 s on 4 vCPUs (Intel Xeon).", "Our DFT code, r²SCAN DFPT Γ-point phonons, permittivity and Born charges with their ground state (4 atoms, 196 k-points, 256-point k-mesh for the field's response in a reduced basis, 672-point k-mesh for the sum of the electric susceptibility): 3.6 min on 4 vCPUs (Intel Xeon).", "pydefect, finite-size charge corrections, 11 runs: 2 s each on 4 vCPUs (Intel Xeon), summing to 22 s.", "Its runs, timed or not, include those on the perfect crystal, and any on an element, but not those behind its hull of competing phases."]}}